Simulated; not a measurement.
{"formula": "CeCoAl", "space_group": "C2/m", "property": "surface energy and work function", "of": {"face": "(1 0 0)", "termination": "Al, with Ce at 0.50 Å beneath it as cut"}, "method": {"name": "r²SCAN on a slab", "program": "dft", "known_error": "In our r²SCAN tests, work functions were 0.2 eV too low on average and up to 0.7 (37 faces of 16 crystals), and five elements' mean surface energies within 21% of measurement; compounds' are untested."}, "notes": ["The slab has no spin, so any moment that Ce or Co would take up at the face is left out.", "The surface stress is rough: in our test on one face of a metal, it went from 0.8 to 1.9 N/m with the mesh and the thickness.", "The slab is bare and stoichiometric. A learned potential (PET-OMat) chose its cut and starting positions, from which r²SCAN relaxed it. A reconstruction may have been missed, and no other thickness was tried.", "The remaining notes are on the crystal's structure and ground state.", "r²SCAN leaves the 4f electron of trivalent Ce at the Fermi level, which can make an insulator a metal. A partly filled 4f shell has several states in r²SCAN, and a calculation can end in one that is up to 0.1 eV per atom above the lowest."], "caution": "Some of these results are doubtful; see the notes after them.", "structure": {"cell": {"a": 11.315, "b": 4.468, "c": 4.678, "beta": 110.86}, "sites": [["Ce", "4i", 0.1316, 0, 0.3602], ["Co", "4i", 0.1851, 0, 0.8419], ["Al", "4i", 0.4154, 0, 0.1689]], "relaxed_in": "r²SCAN", "starting_structure": "a calculated one from the Materials Project", "slab": {"atoms": 18, "thickness_A": 15.9, "surface_cell": {"a": 4.47, "b": 4.68, "gamma": 90.0}}}, "values": {"surface_energy_J_per_m2": 1.29, "work_function_eV": 3.74, "tensile_surface_stress_averaged_over_directions_N_per_m": 1.5, "outer_atoms_move_out_from_slab_middle_A": {"Al": -0.07}}, "ground_state": {"method": "r²SCAN", "program": "dft", "energy_above_hull_meV_per_atom": 0, "magnetic_order": "none"}, "notes_on_the_results": {"notes": ["Those differ slightly, which adds to the error of any difference between the runs, and can by itself fail a check.", "The cut breaks 19.1 Ce–Al (3.20 Å), 9.6 Al–Al (2.88 to 3.01 Å), 9.6 Ce–Ce (3.62 to 3.65 Å) and 9.6 Ce–Co (3.37 Å) bonds per nm², for the two new faces together.", "The remaining notes are on the crystal's structure and ground state.", "Learned potentials relaxed some other structures of this formula and put them higher, and DFT didn't calculate them, so one may still be lower."]}, "run_times": {"this_property": ["The learned potential PET-OMat, first guess at the structure, which DFT may not use (6 atoms): 13 s on 4 vCPUs (AMD EPYC).", "The learned potential PET-OMat, screening and relaxations of candidate slabs, 3 runs (at most 112 atoms): from 50 s (1 face) to 2.6 min (12 faces) on 16 vCPUs, summing to 4.3 min.", "r²SCAN relaxation in a fixed cell (24 atoms, 81 k-points, cell with vacuum, 7 steps): 8.0 min on 16 vCPUs (Intel Xeon).", "r²SCAN relaxation in a fixed cell (18 atoms, 72 k-points, cell with vacuum, 11 steps): 28 s on one H100 GPU.", "r²SCAN single point (24 atoms, 169 k-points, cell with vacuum): 29 s on one H100 GPU.", "r²SCAN single point (6 atoms, 2,535 k-points): 44 s on 16 vCPUs (AMD EPYC).", "r²SCAN single point, 3 runs: from 1.8 min (6 atoms, 2,704 k-points) to 8.1 min (18 atoms, 156 k-points, cell with vacuum) on 4 vCPUs, summing to 13 min.", "r²SCAN relaxation in a fixed cell (24 atoms, 81 k-points, cell with vacuum, 6 steps): 54 s on 16 vCPUs (AMD EPYC).", "r²SCAN single point (24 atoms, 169 k-points, cell with vacuum): 53 s on 16 vCPUs (AMD EPYC).", "Together these used 4.8 vCPU-hours and 57 s of an H100.", "These runs were for 3 cuts of its faces together."]}}